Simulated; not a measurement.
{"formula": "HfMnZn4", "space_group": "F-43m", "property": "optical response and colour of a metal", "method": {"name": "r²SCAN", "program": "dft", "known_error": "In our tests on 21 metals, its reflectance near 633 nm missed the measured one by 4 percentage points in the median, but by 19 to 28 in copper, TiN and AuAl₂, and in an earlier test by 38 in VN."}, "notes": ["The spectrum is that of independent particles, without local fields or spin–orbit coupling. The free electrons' damping isn't calculated, but taken as 0.1 eV. The transitions between bands are smeared by 0.1 eV, and their lifetimes, which would smooth peaks and dips, are left out.", "A reflectance is a flat surface's at normal incidence, and the colour is that of its mirror reflection in daylight. They and ε are means over polarisations. The film is free-standing and has that mean ε, and the sunlight is AM1.5G. The sphere is far smaller than the wavelength, and a value for a range is a mean over photon energy.", "These are the figures of the magnetic order that is given, and can change much with that order. The plasma energy and colour can be far off if the moments are false. Its magnetic order, with its orbitals, has less symmetry than the structure, and so adds to any difference between polarisations. Domains, or warmth, would average that part out.", "The lowest plasmon is taken as the first energy at which ε₁ rises through zero with an ε₂ under 2, or under 5 if that zero is sharp. The strongest peak of energy loss can lie far higher. Over 8 eV ε₁ often grazes zero, so the plasmon can be many eV wide, and another zero could have counted. Its energy hasn't been tested against measurement.", "The remaining notes are on the crystal's structure and ground state.", "r²SCAN can give a metal moments that are too large, or that the real one lacks, and can choose the wrong order."], "caution": "The crystal's structure or ground state is in some doubt; see the notes after the results.", "structure": {"cell": {"a": 7.102}, "sites": [["Hf", "4a", 0, 0, 0], ["Mn", "4c", 0.25, 0.25, 0.25], ["Zn", "16e", 0.6248, 0.6248, 0.6248]], "relaxed_in": "r²SCAN", "starting_structure": "a calculated one from the Alexandria database"}, "values": {"unscreened_plasma_energy_of_free_electrons_eV": 2.24, "polarisation_of_plasmon_and_onset": "in the direction in which the crystal conducts best", "lowest_plasmon_eV": 12.94, "interband_onset_eV": null, "reflectance_percent": {"450 nm": 49, "550 nm": 53, "633 nm": 59, "650 nm": 59}, "permittivity_at_633_nm": {"ε1": -4.9, "ε2": 19}, "interband_ε2": {"0.5 eV": 99, "0.75 eV": 77, "1 eV": 50, "1.25 eV": 33, "1.5 eV": 28, "2 eV": 19, "3 eV": 15, "5 eV": 9.4}, "plasmonic_quality_−ε1/ε2_at_633_nm": 0.25, "colour_CIELAB": {"L*": 78, "a*": 3, "b*": 4, "C*": 5}, "sunlight_absorbed_by_an_opaque_piece_percent": 39, "daylight_through_a_10_nm_film_percent": 26, "width_of_hyperbolic_range_eV": null, "absorption_of_a_small_sphere_in_water_um2_per_um3": {"400 to 700 nm": 16, "700 to 1350 nm": 4.5}, "mean_interband_ε2_from_800_to_2500_nm": 54}, "ground_state": {"method": "r²SCAN", "program": "dft", "energy_above_hull_meV_per_atom": 53, "magnetic_order": "antiferromagnetic"}, "notes_on_the_results": {"notes": ["The free electrons' plasma energy is 2.24 eV (2.5 at 55° from c, 2.1 at 45° from b and 2.1 at 35° from a). The plasmon is given for light polarised in the direction in which the crystal conducts best. That polarisation's ε₁ first rises through zero at 0.17 eV, but with an ε₂ of 233 that is too damped to count as a plasmon. The lowest zero that is sharp, or has little loss, is the plasmon at 12.94 eV.", "For light polarised in the direction in which the crystal conducts best, the ε₂ of the transitions between bands is already over 1 at 0.3 eV, the lowest energy that is looked at, so no onset is given. A clear window, in which it stays under 1 just above the plasmon, is looked for only where the plasmon lies under 5 eV.", "The absorption of a small sphere of it in water has no strong, clear peak between 0.5 and 5 eV, but rises to 53 μm² per μm³ by 5 eV. The sphere's plasmon needs ε₁ near −3.5 and a small ε₂.", "From 2.83 eV to 3.06 eV, ε₁ is negative for one polarisation and positive for another, and that is the widest of several such stretches. But to count as hyperbolic it has to be larger in size than ε₂ in both, and no such range is 0.05 eV wide. Within that stretch it comes nearest at 2.96 eV, where ε is −1.1 + 14i at 55° from c and 0.55 + 15i at 38° from c.", "The order of its spins splits polarisations that the structure makes alike, so its contrast between polarisations and any hyperbolic range may owe something to that order, and aren't given as values.", "The remaining notes are on the crystal's structure and ground state.", "A non-collinear magnetic order, of which none was calculated, is likely to be lower.", "In its magnetic order, a distortion shifts atoms by up to 0.02 Å, which is averaged out in the structure that is given."]}, "run_times": {"this_property": ["r²SCAN single point with independent-particle optics (12 atoms, 512 k-points, 165 bands, k·p interpolation between the k-points, spin-polarised): 83 s on 16 vCPUs (AMD EPYC)."]}}